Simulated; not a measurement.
{"formula": "RhPdP", "space_group": "Pnma", "property": "surface energy and work function", "of": {"face": "(1 0 0)", "termination": "Pd, with Rh at 0.64 Å beneath it as cut"}, "method": {"name": "r²SCAN on a slab", "program": "dft", "known_error": "In our r²SCAN tests, work functions were 0.2 eV too low on average and up to 0.7 (37 faces of 16 crystals), and five elements' mean surface energies within 21% of measurement; compounds' are untested."}, "notes": ["The surface stress is rough: in our test on one face of a metal, it went from 0.8 to 1.9 N/m with the mesh and the thickness.", "The slab is bare and stoichiometric. A learned potential (PET-OMat) chose its cut and starting positions, from which r²SCAN relaxed it. A reconstruction may have been missed, and no other thickness was tried."], "caution": "The crystal's structure or ground state is in some doubt; see the notes after the results.", "structure": {"cell": {"a": 6.507, "b": 3.712, "c": 6.85}, "sites": [["Rh", "4c", 0.1383, 0.25, 0.0793], ["Pd", "4c", 0.0398, 0.25, 0.6529], ["P", "4c", 0.2745, 0.25, 0.3836]], "relaxed_in": "r²SCAN", "starting_structure": "a guess, made by putting other elements into another crystal's structure, and relaxing or resizing it with learned potentials", "slab": {"atoms": 24, "thickness_A": 13.0, "surface_cell": {"a": 3.71, "b": 6.85, "gamma": 90.0}}}, "values": {"surface_energy_J_per_m2": 1.51, "work_function_eV": 4.82, "tensile_surface_stress_averaged_over_directions_N_per_m": 1.6, "outer_atoms_move_out_from_slab_middle_A": {"Pd": -0.23}}, "ground_state": {"method": "r²SCAN", "program": "dft", "energy_above_hull_meV_per_atom": 0, "magnetic_order": "none"}, "notes_on_the_results": {"notes": ["The cut breaks 23.6 Rh–Pd (2.86 to 3.06 Å), 15.7 Pd–P (2.77 Å), 7.9 Pd–Pd (2.85 Å), 7.9 Rh–P (2.38 Å) and 7.9 Rh–Rh (2.80 Å) bonds per nm², for the two new faces together.", "The remaining notes are on the crystal's structure and ground state.", "Learned potentials relaxed some other structures of this formula and put them higher, and DFT didn't calculate them, so one may still be lower."]}, "run_times": {"this_property": ["The learned potential PET-OMat, first guess at the structure, which DFT may not use (12 atoms): 7 s on 4 vCPUs (AMD EPYC).", "The learned potential PET-OMat, screening and relaxations of candidate slabs, 4 runs (at most 112 atoms): from 48 s (1 face) to 4.1 min (13 faces) on 16 vCPUs, summing to 6.5 min.", "r²SCAN relaxation in a fixed cell, 3 runs (cell with vacuum): from 22 s (24 atoms, 60 k-points, 4 steps) to 28 s (24 atoms, 60 k-points, 6 steps) on 16 vCPUs (AMD EPYC), summing to 76 s.", "r²SCAN single point, 6 runs: from 10 s (12 atoms, 1,350 k-points) to 29 s (36 atoms, 90 k-points, cell with vacuum) on 16 vCPUs (AMD EPYC), summing to 1.7 min.", "Together these used 2.5 vCPU-hours.", "These runs were for 3 cuts of its faces together."]}}